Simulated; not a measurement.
{"formula": "Ca3Ni2Sn3", "space_group": "C2/m", "property": "electric field gradients and quadrupole couplings", "method": {"name": "r²SCAN", "program": "our DFT code", "known_error": "In our tests on 74 crystals, 83 quadrupole couplings of various elements lay typically 10% from the measured ones, and within 25% four times in five, though small ones can be far off."}, "notes": ["The gradients are for atoms at rest. Vzz is the tensor's principal value of largest size. A coupling is the size of eQVzz/h, for the isotope's tabulated quadrupole moment Q (Stone, IAEA, INDC(NDS)-0833, 2021). A site's number counts its element's sites in the structure's order.", "Spin–orbit coupling is left out, which can move the gradients at and beside Sn. In our tests it moved some heavy elements' by next to nothing, and Bi's in Bi₂Se₃ by over half.", "The gradient at Ni is less sure than the known error says. In our repeats of gradients over 0.3 × 10²¹ V/m² that passed our other checks, our DFT code's and VASP's sizes differed by over a quarter at 17 of 48 sites of Ni and 12 of 44 of Ir, against 4% of all others."], "caution": "Some of these results are doubtful; see the notes after them.", "structure": {"cell": {"a": 16.748, "b": 4.385, "c": 5.213, "beta": 99.95}, "sites": [["Ca", "2a", 0, 0, 0], ["Ca", "4i", 0.1584, 0, 0.5726], ["Ni", "4i", 0.2193, 0, 0.0847], ["Sn", "2d", 0, 0.5, 0.5], ["Sn", "4i", 0.3551, 0, 0.9269]], "relaxed_in": "r²SCAN", "starting_structure": "a calculated one from the Alexandria database"}, "values": {"sites": {"Ca1": {"Vzz_1e21_V_per_m2": 1.26, "asymmetry": 0.12, "Vzz_axis": "at 84° to its shortest bond (to Sn)", "isotope": "43Ca", "quadrupole_coupling_size_MHz": 1.25, "highest_NQR_line_MHz": 0.267}, "Ca2": {"Vzz_1e21_V_per_m2": -2.01, "asymmetry": 0.0, "Vzz_axis": "towards a neighbouring Ni", "isotope": "43Ca", "quadrupole_coupling_size_MHz": 1.99, "highest_NQR_line_MHz": 0.426}, "Ni": {"Vzz_1e21_V_per_m2": 4.12, "asymmetry": 0.78, "isotope": "61Ni", "quadrupole_coupling_size_MHz": 16.1, "highest_NQR_line_MHz": 8.83}, "Sn1": {"Vzz_1e21_V_per_m2": -22.2, "asymmetry": 0.2}, "Sn2": {"Vzz_1e21_V_per_m2": 17.6, "asymmetry": 0.87}}}, "ground_state": {"method": "r²SCAN", "program": "our DFT code", "energy_above_hull_meV_per_atom": 38, "magnetic_order": "none"}, "notes_on_the_results": {"notes": ["At Ni, Sn1 and Sn2, a coarser mesh of k-points may change the gradient by up to a quarter, or by 0.04 × 10²¹ V/m² where it is small.", "Where the asymmetry is near 1, Vzz's sign and axis say little.", "The remaining notes are on the crystal's structure and ground state.", "Another structure of this formula, one from Alexandria in space group Cmcm, lies 29 meV per atom below the crystal."]}, "run_times": {"this_property": ["Our DFT code, r²SCAN single point with electric field gradients, 2 runs (8 atoms): 19 s (2,080 k-points) and 22 s (1,080 k-points) on 16 vCPUs."]}}